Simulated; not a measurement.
{"formula": "LaCo2Zn5", "space_group": "Immm", "property": "magnetic ordering temperature, exchange couplings and magnons", "method": {"name": "r²SCAN linear response, with a classical Monte Carlo", "program": "The DFT code and UppASD 6.0.2"}, "notes": ["The spins are turned slightly, with all the electrons free to relax, and the energy is mapped on E = −Σ J e·e over pairs of unit vectors, so a positive J favours parallel spins.", "The Curie–Weiss temperature is much rougher than an ordering temperature, and can have the wrong sign where couplings compete.", "A coupling's neighbours are the number of such pairs that an atom of its first site has, on average.", "The remaining notes are on the crystal's structure and ground state.", "r²SCAN puts the magnetic metals Cr, Fe and Co too low in energy beside many of their compounds, so one that has been made can seem unstable, most of all where that element is among its competing phases.", "r²SCAN can give a metal moments that are too large, or that the real one lacks, and can choose the wrong order."], "caution": "Some of these results are doubtful; see the notes after them.", "structure": {"cell": {"a": 3.872, "b": 7.279, "c": 9.419}, "sites": [["La", "2a", 0, 0, 0], ["Co", "4j", 0.5, 0, 0.246], ["Zn", "2d", 0.5, 0, 0.5], ["Zn", "8l", 0, 0.1821, 0.3413]], "relaxed_in": "r²SCAN", "starting_structure": "a calculated one from the Alexandria database"}, "values": {"neel_temperature_K": 406, "mean_field_temperature_K": 512, "curie_weiss_temperature_K": 41, "model_keeps_the_order": true, "magnon_bandwidth_meV": 325, "fastest_magnon_speed_km_per_s": 68, "slowest_magnon_speed_km_per_s": 49, "mean_spins_with_what_they_induce_μB": {"Co": 1.23}, "chief_couplings": [{"pair": "Co–Co", "distance_Å": 3.87, "neighbours": 2, "spins": "parallel", "J_meV": 29.0}, {"pair": "Co–Co", "distance_Å": 4.12, "neighbours": 4, "spins": "opposed", "J_meV": -5.5}, {"pair": "Co–Co", "distance_Å": 4.63, "neighbours": 1, "spins": "opposed", "J_meV": -8.5}, {"pair": "Co–Co", "distance_Å": 4.79, "neighbours": 1, "spins": "opposed", "J_meV": -5.0}, {"pair": "Co–Co", "distance_Å": 6.04, "neighbours": 2, "spins": "opposed", "J_meV": -2.7}, {"pair": "Co–Co", "distance_Å": 6.26, "neighbours": 8, "spins": "parallel", "J_meV": 2.3}, {"pair": "Co–Co", "distance_Å": 7.28, "neighbours": 2, "spins": "parallel", "J_meV": 4.3}]}, "ground_state": {"method": "r²SCAN", "program": "dft", "energy_above_hull_meV_per_atom": 158, "magnetic_order": "antiferromagnetic"}, "notes_on_the_results": {"notes": ["In this calculation it is a metal.", "All of one atom's couplings add up to: Co +132 meV. In such a sum each counts as positive where it favours this order. The model fades them out between 12 and 24 Å, and each sum is of the faded ones, though the chief couplings are given whole. In the model, parallel spins lie 61 meV per spin above this order, with the structure held.", "In the model this order is stable against every small turn, so no spiral, canting or other order lies lower.", "The magnons are from linear spin-wave theory without anisotropy. The higher magnons would be broadened by the electrons' spin flips.", "The response is on a k-mesh of 1,029 points, with a smearing of 0.1 eV.", "A metal's distant couplings converge slowly. In our test on 142 metals of up to 16 atoms, by the force theorem, a k-mesh 1.5 times as fine, with the couplings faded out by 36 Å, changed the mean-field temperature by a median 1%. It changed those stiffnesses and magnon speeds that we would give as values by a median 3%, and one in ten by over 14%, and it reversed the order's stability against small turns in 9 of the metals."]}, "run_times": {"this_property": ["r²SCAN single point (8 atoms, 135 k-points, spin-polarised, light settings): 12 s on 4 vCPUs (AMD EPYC).", "r²SCAN single point with exchange couplings (8 atoms, 1,029 k-points, spin-polarised): 10 min on 16 vCPUs (Intel Xeon).", "UppASD, classical Heisenberg Monte Carlo temperature scan with the model's ground state and spin waves (2 spins and 878 couplings per cell, supercells of some thousands of spins): 7.4 min on 2 vCPUs (AMD EPYC).", "Together these used 3.0 vCPU-hours."]}}